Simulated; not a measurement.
{"formula": "La2GaN3", "space_group": "C2/c", "property": "phonon spectrum", "method": {"name": "harmonic phonons by finite displacements in r²SCAN", "program": "The DFT code for the forces and phonopy 4.13 for the interpolation, with our own scripts for the force constants and sums", "known_error": "In our tests of r²SCAN on insulators without moments, the highest optical frequency at Γ, without any longitudinal shift, was typically 1.3% from the measured one (91 crystals) and the entropy at 298 K 1.2% (62), with nine in ten within about 6 and 4%, but one soft polar mode was 30% too low."}, "notes": ["The force constants are from frozen waves at 6 distinct wavevectors, on a superlattice that is at least 11 Å across.", "The LO–TO splitting is from Born charges and ε∞ found by perturbation theory with r²SCAN.", "The optical frequencies at Γ are without the shift of the longitudinal modes.", "The sums over the modes are given whether or not the crystal survives to each temperature, and leave out anharmonicity and thermal expansion.", "An instability between the calculated wavevectors could be missed, as could a weak one to a uniform strain.", "The Debye temperature is that of a Debye spectrum with the same mean frequency, and can lie far from the usual one, which rests on the sound waves.", "The dispersion's lines are in the reciprocal axes of the conventional cell, and run from Γ up to the wave that doubles the primitive cell. A point with * is interpolated, which is least sure for the lowest branches, and can make a real mode imaginary. At ζ = 0 the longitudinal modes have their shift for that direction.", "Wavevectors q are in the reciprocal axes of the conventional cell. After ≡ comes the shortest equivalent one.", "The remaining notes are on the crystal's structure and ground state.", "The gap in r²SCAN is typically 20 to 30% too narrow, by our tests."], "values": {"has_imaginary_modes": false, "highest_frequency_cm-1": 801, "optical_frequencies_at_gamma_cm-1": [62, 74, 80, 88, 93, 102, 103, 105, 106, 110, 114, 123, 124, 129, 133, 137, 142, 147, 147, 149, 152, 157, 163, 173, 179, 183, 192, 201, 209, 210, 211, 212, 219, 238, 249, 258, 262, 266, 276, 283, 287, 287, 313, 320, 321, 333, 340, 342, 348, 362, 382, 403, 417, 423, 430, 447, 456, 514, 514, 520, 533, 540, 569, 582, 613, 623, 631, 785, 791], "highest_longitudinal_frequency_at_gamma_cm-1": 801, "frequencies_at_zone_boundary_cm-1": {"q = (0, 0, 1/2)": [43, 43, 45, 45, 82, 82, 86, 86, 102, 102, 107, 107, 111, 111, 118, 118, 127, 127, 134, 134, 146, 146, 153, 153, 166, 166, 173, 173, 202, 202, 208, 208, 214, 214, 221, 221, 244, 244, 255, 255, 275, 275, 281, 281, 304, 304, 330, 330, 343, 343, 359, 359, 387, 387, 423, 423, 430, 430, 456, 456, 513, 513, 532, 532, 576, 576, 610, 610, 634, 634, 791, 791], "q = (1, 0, 0) ≡ (0, 1, 0)": [53, 64, 76, 81, 86, 87, 90, 93, 101, 102, 103, 106, 110, 114, 117, 122, 125, 137, 138, 143, 143, 146, 148, 159, 160, 167, 175, 180, 182, 184, 186, 200, 201, 206, 216, 218, 222, 227, 247, 264, 264, 268, 288, 291, 296, 299, 320, 328, 345, 348, 360, 360, 367, 373, 388, 409, 417, 418, 465, 471, 512, 523, 548, 551, 559, 573, 607, 611, 616, 619, 786, 789], "q = (1, 0, 1/2) ≡ (0, 1, 1/2)": [59, 59, 84, 84, 87, 87, 89, 89, 100, 100, 104, 104, 112, 112, 122, 122, 130, 130, 139, 139, 145, 145, 159, 159, 165, 165, 171, 171, 186, 186, 194, 194, 201, 201, 216, 216, 223, 223, 255, 255, 277, 277, 283, 283, 298, 298, 326, 326, 347, 347, 359, 359, 370, 370, 400, 400, 417, 417, 463, 463, 528, 528, 535, 535, 580, 580, 605, 605, 616, 616, 788, 788], "q = (1/2, 1/2, 0)": [66, 70, 73, 80, 81, 87, 88, 89, 92, 95, 98, 102, 109, 115, 118, 127, 129, 132, 135, 140, 150, 153, 154, 157, 160, 174, 179, 180, 187, 191, 196, 204, 206, 219, 223, 236, 251, 254, 255, 265, 270, 284, 290, 301, 303, 309, 333, 333, 346, 348, 358, 361, 363, 392, 414, 421, 426, 446, 471, 489, 518, 519, 529, 543, 555, 558, 575, 584, 652, 655, 790, 792], "q = (1/2, 1/2, 1/2)": [68, 69, 71, 78, 85, 86, 89, 89, 93, 96, 98, 100, 110, 114, 118, 120, 133, 137, 137, 142, 152, 152, 157, 157, 163, 167, 176, 181, 182, 182, 194, 194, 216, 222, 223, 236, 253, 254, 262, 262, 273, 274, 291, 295, 314, 316, 325, 336, 345, 347, 350, 363, 370, 381, 413, 425, 426, 463, 470, 484, 513, 523, 528, 535, 543, 574, 577, 585, 647, 658, 791, 791]}, "dispersion_cm-1": {"(ζ, 0, 0)": {"ζ = 0": [0, 0, 0, 62, 74, 80, 88, 93, 102, 103, 105, 106, 110, 115, 123, 124, 129, 137, 141, 146, 147, 149, 152, 157, 163, 173, 174, 179, 183, 192, 201, 209, 210, 211, 215, 219, 238, 249, 258, 262, 276, 279, 287, 287, 312, 313, 321, 333, 340, 342, 344, 362, 382, 402, 417, 423, 430, 439, 447, 456, 514, 514, 533, 540, 545, 569, 582, 613, 631, 647, 791, 795], "ζ = 1/2*": [65, 71, 73, 76, 83, 83, 87, 88, 96, 98, 102, 104, 108, 108, 111, 115, 125, 130, 141, 148, 153, 154, 159, 160, 160, 176, 181, 183, 184, 195, 196, 204, 207, 211, 230, 230, 249, 253, 256, 267, 270, 284, 292, 298, 303, 312, 331, 332, 344, 351, 355, 358, 369, 390, 417, 427, 446, 450, 450, 458, 520, 520, 543, 549, 552, 554, 576, 583, 652, 654, 790, 792], "ζ = 1": [53, 64, 76, 81, 86, 87, 90, 93, 101, 102, 103, 106, 110, 114, 117, 122, 125, 137, 138, 143, 143, 146, 148, 159, 160, 167, 175, 180, 182, 184, 186, 200, 201, 206, 216, 218, 222, 227, 247, 264, 264, 268, 288, 291, 296, 299, 320, 328, 345, 348, 360, 360, 367, 373, 388, 409, 417, 418, 465, 471, 512, 523, 548, 551, 559, 573, 607, 611, 616, 619, 786, 789]}, "(0, ζ, 0)": {"ζ = 0": [0, 0, 0, 62, 74, 80, 88, 93, 102, 103, 105, 106, 110, 114, 123, 129, 130, 133, 137, 142, 147, 147, 149, 153, 157, 163, 179, 183, 192, 201, 209, 209, 211, 212, 219, 220, 238, 253, 258, 262, 266, 276, 283, 287, 287, 313, 321, 329, 340, 342, 348, 362, 363, 382, 403, 417, 429, 447, 456, 514, 514, 518, 520, 533, 569, 582, 600, 613, 623, 641, 785, 791], "ζ = 1/2*": [33, 46, 64, 76, 80, 83, 90, 95, 95, 101, 102, 110, 112, 116, 126, 127, 128, 133, 136, 140, 142, 147, 147, 151, 157, 163, 173, 176, 191, 197, 199, 203, 209, 211, 218, 222, 233, 235, 247, 265, 268, 270, 288, 288, 294, 297, 326, 327, 340, 346, 352, 355, 371, 375, 402, 408, 418, 451, 458, 494, 505, 519, 533, 536, 572, 582, 603, 609, 621, 631, 786, 790], "ζ = 1": [53, 64, 76, 81, 86, 87, 90, 93, 101, 102, 103, 106, 110, 114, 117, 122, 125, 137, 138, 143, 143, 146, 148, 159, 160, 167, 175, 180, 182, 184, 186, 200, 201, 206, 216, 218, 222, 227, 247, 264, 264, 268, 288, 291, 296, 299, 320, 328, 345, 348, 360, 360, 367, 373, 388, 409, 417, 418, 465, 471, 512, 523, 548, 551, 559, 573, 607, 611, 616, 619, 786, 789]}, "(0, 0, ζ)": {"ζ = 0": [0, 0, 0, 62, 74, 80, 88, 93, 103, 105, 106, 108, 110, 115, 123, 124, 129, 134, 137, 141, 147, 149, 152, 153, 157, 163, 173, 183, 192, 201, 206, 209, 210, 211, 219, 224, 238, 249, 258, 262, 268, 276, 287, 287, 292, 313, 321, 333, 340, 342, 347, 362, 382, 403, 417, 423, 430, 444, 447, 456, 514, 514, 524, 540, 569, 582, 607, 613, 631, 635, 791, 791], "ζ = 1/4*": [23, 23, 43, 57, 64, 81, 87, 97, 102, 105, 108, 108, 110, 115, 117, 123, 128, 131, 134, 135, 147, 148, 153, 153, 161, 165, 172, 180, 199, 202, 204, 207, 210, 218, 220, 221, 239, 248, 256, 259, 271, 276, 283, 285, 298, 310, 325, 337, 337, 347, 348, 362, 383, 396, 420, 423, 429, 437, 453, 457, 513, 514, 527, 537, 571, 580, 608, 612, 632, 635, 791, 791], "ζ = 1/2": [43, 43, 45, 45, 82, 82, 86, 86, 102, 102, 107, 107, 111, 111, 118, 118, 127, 127, 134, 134, 146, 146, 153, 153, 166, 166, 173, 173, 202, 202, 208, 208, 214, 214, 221, 221, 244, 244, 255, 255, 275, 275, 281, 281, 304, 304, 330, 330, 343, 343, 359, 359, 387, 387, 423, 423, 430, 430, 456, 456, 513, 513, 532, 532, 576, 576, 610, 610, 634, 634, 791, 791]}}, "density_of_states": {"bin_width_cm-1": 50, "percent_of_modes": [1, 13, 17, 13, 9, 9, 8, 6, 5, 3, 6, 5, 3, 1, 0, 3, 0]}, "mean_frequency_cm-1": 284, "mean_frequency_by_element_cm-1": {"La": 126, "Ga": 234, "N": 405}, "debye_temperature_of_the_mean_frequency_K": 544, "widest_gap_cm-1": 125, "branch_groups": [{"branches": 70, "range_cm-1": [0, 660], "kinetic_energy_percent": {"N": 49, "La": 34, "Ga": 17}}, {"branches": 2, "range_cm-1": [785, 801], "kinetic_energy_percent": {"N": 96}}], "zero_point_energy_meV_per_atom": 52.8, "vibrational_free_energy_meV_per_atom": {"50 K": 52, "100 K": 50, "200 K": 37, "298 K": 16, "600 K": -89, "1000 K": -285}, "vibrational_entropy_J_per_K_mol_atoms": {"50 K": 2.1, "100 K": 7.3, "200 K": 17.2, "298 K": 24.9, "600 K": 40.6, "1000 K": 53.0}, "isochoric_heat_capacity_J_per_K_mol_atoms": {"50 K": 4.6, "100 K": 10.8, "200 K": 17.7, "298 K": 20.8, "600 K": 23.7, "1000 K": 24.5}, "isochoric_specific_heat_at_298_K_J_per_g_K": 0.32, "mean_on_site_force_constant_N_per_m": {"La": 158, "Ga": 277, "N": 159}, "rms_displacement_along_one_axis_at_298_K_Å": {"La": 0.074, "Ga": 0.064, "N": 0.089}, "rms_displacement_along_one_axis_at_0_K_Å": {"La": 0.034, "Ga": 0.036, "N": 0.061}, "rms_displacement_by_axis_at_298_K_Å": {"La": {"a": 0.083, "b": 0.068, "c": 0.07}, "Ga": {"a": 0.067, "b": 0.063, "c": 0.061}, "N": {"a": 0.096, "b": 0.089, "c": 0.082}}}, "structure": {"cell": {"a": 5.714, "b": 10.932, "c": 11.993, "beta": 93.48}, "sites": [["La", "8f", 0.2391, 0.1053, 0.4252], ["La", "8f", 0.2395, 0.2068, 0.8491], ["Ga", "8f", 0.2308, 0.4985, 0.3372], ["N", "4e", 0, 0.5982, 0.25], ["N", "4e", 0, 0.9926, 0.25], ["N", "8f", 0.1741, 0.3229, 0.3703], ["N", "8f", 0.2176, 0.1005, 0.0286]], "relaxed_in": "r²SCAN", "starting_structure": "a calculated one from the Materials Project"}, "ground_state": {"method": "r²SCAN", "program": "dft", "energy_above_hull_meV_per_atom": 0, "magnetic_order": "none"}, "notes_on_the_results": {"notes": ["The zone's boundary is listed only where a wave doubles the cell. The softest mode there has 76% of its kinetic energy on La and 16% on Ga, and moves the atoms mostly along a."]}, "run_times": {"this_property": ["r²SCAN single point, 170 runs: from 20 s (24 atoms, 64 k-points) to 68 s (48 atoms, 32 k-points) on 16 vCPUs, summing to 2.0 h.", "r²SCAN DFPT permittivity and Born charges with their ground state (24 atoms, 48 k-points, further k-points of its own for the field's response): 40 s on 16 vCPUs (AMD EPYC).", "phonopy, phonon spectrum and thermal properties from given force constants (24 atoms): 9 s on 4 vCPUs (AMD EPYC).", "phonopy, phonon density of states from given force constants (24 atoms): 4 s on 4 vCPUs (AMD EPYC).", "phonopy, phonon dispersion from given force constants (24 atoms): 2 s on 4 vCPUs (AMD EPYC).", "Together these used 32 vCPU-hours."]}}